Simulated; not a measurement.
{"formula": "Pd5PtAs", "space_group": "P4/mmm", "property": "electric field gradients and quadrupole couplings", "method": {"name": "r²SCAN", "program": "dft", "known_error": "In our tests on 74 crystals, 83 quadrupole couplings of various elements lay typically 10% from the measured ones, and within 25% four times in five, though small ones can be far off."}, "notes": ["The gradients are for atoms at rest. Vzz is the tensor's principal value of largest size. A coupling is the size of eQVzz/h, for the isotope's tabulated quadrupole moment Q (Stone, IAEA, INDC(NDS)-0833, 2021). A site's number counts its element's sites in the structure's order.", "Spin–orbit coupling is left out, which can move the gradients at and beside Pt. In our tests it moved some heavy elements' by next to nothing, and Bi's in Bi₂Se₃ by over half."], "values": {"sites": {"Pd1": {"Vzz_1e21_V_per_m2": null}, "Pd2": {"Vzz_1e21_V_per_m2": null}, "Pt": {"Vzz_1e21_V_per_m2": null}, "As": {"Vzz_1e21_V_per_m2": 2.23, "asymmetry": 0.0, "Vzz_axis": "along c", "isotope": "75As", "quadrupole_coupling_size_MHz": 16.8, "highest_NQR_line_MHz": 8.4}}}, "structure": {"cell": {"a": 3.946, "c": 7.032}, "sites": [["Pd", "1a", 0, 0, 0], ["Pd", "4i", 0, 0.5, 0.2869], ["Pt", "1c", 0.5, 0.5, 0], ["As", "1d", 0.5, 0.5, 0.5]], "relaxed_in": "r²SCAN", "starting_structure": "a calculated one from the Alexandria database"}, "ground_state": {"method": "r²SCAN", "program": "dft", "energy_above_hull_meV_per_atom": 17, "magnetic_order": "none"}, "notes_on_the_results": {"notes": ["In 10²¹ V/m², Vzz comes out as −3.36 (asymmetry 0.00) at Pd1, −4.49 (asymmetry 0.25) at Pd2 and −1.74 (asymmetry 0.00) at Pt. That isn't given as a value, since it's what is left of large parts that cancel, on which our codes have disagreed.", "By Löwdin's projections, As's p orbital along the axis of Vzz holds 1.10 electrons, and the two across it 1.14 each on average. These counts move charge from anions to cations, so they compare only between sites with like neighbours, and to about 0.03 electron. In our tests an imbalance of under 0.2 electron followed the gradient poorly."]}, "run_times": {"this_property": ["r²SCAN single point with electric field gradients (7 atoms, 3,584 k-points): 12 s on 16 vCPUs (AMD EPYC).", "r²SCAN single point with electric field gradients (7 atoms, 1,690 k-points): 23 s on 4 vCPUs (AMD EPYC).", "r²SCAN single point (7 atoms, 810 k-points): 20 s on 4 vCPUs (AMD EPYC).", "Together these used 6.1 vCPU-minutes."]}}